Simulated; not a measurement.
{"formula": "Rb3NiF7", "space_group": "P4/mbm", "property": "Bader charges", "method": {"name": "r²SCAN+U (U = 2.4 eV on Ni), with Bader's analysis of the density", "program": "our DFT code", "known_error": "In our tests on over 100 crystals, our DFT code's and VASP's mean charges of an element differed by 0.01 e in the median, and by about 0.3 e at most, in perchlorates, where our DFT code's match a calculation with all the electrons."}, "notes": ["Sites are numbered by element in the order of the structure's list, and are given only where an element's atoms differ by 0.05 e or more.", "A Bader charge is not an oxidation state: in a salt it's usually smaller, and in an alloy it also counts how the atoms share the space.", "Our own script averages the atoms' charges, and gives any maximum of the density on a bond between two like atoms of a non-metal or metalloid to those atoms.", "The remaining notes are on the crystal's structure and ground state.", "In a compound of low-spin Fe, Co or Ni without moments, the gap in r²SCAN+U can be too wide as well as too narrow."], "structure": {"cell": {"a": 7.924, "c": 5.847}, "sites": [["Rb", "2a", 0, 0, 0], ["Rb", "4h", 0.189, 0.689, 0.5], ["Ni", "2d", 0, 0.5, 0], ["F", "2b", 0, 0, 0.5], ["F", "4g", 0.1585, 0.6585, 0], ["F", "8k", 0.3888, 0.8888, 0.2167]], "relaxed_in": "r²SCAN+U (U = 2.4 eV on Ni)", "starting_structure": "a measured one from the Crystallography Open Database"}, "values": {"mean_charges_e": {"Rb": 0.92, "Ni": 1.88, "F": -0.66}, "charges_of_unlike_sites_e": {"F1": -0.88, "F2": -0.62, "F3": -0.63}, "mean_basin_volumes_Å3": {"Rb": 24.9, "Ni": 6.0, "F": 14.7}}, "ground_state": {"method": "r²SCAN+U", "program": "our DFT code", "energy_above_hull_meV_per_atom": 4, "magnetic_order": "none"}, "run_times": {"this_property": ["Our DFT code, r²SCAN+U single point with Bader charges (22 atoms, 175 k-points): 36 s on 4 vCPUs (Intel Xeon)."]}}